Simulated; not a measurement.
{"formula": "DyAlO3", "space_group": "Pnma", "property": "lattice thermal conductivity", "of": {"temperature_K": 600}, "method": {"name": "the phonons' Boltzmann equation with three-phonon, four-phonon and isotope scattering, and wave-like tunnelling between branches, on forces from r²SCAN", "program": "Our DFT code, phono3py 4.13 and FourPhonon 1.3, with our own scripts for the force constants", "known_error": "In our test of r²SCAN near 300 K on 44 crystals that are bonded in three dimensions, it lay typically 13% above single crystals' measured values and 50% above polycrystals', and one in ten was off by a factor of 2."}, "notes": ["The crystal is taken as perfectly ordered, and any mixing of its elements on one kind of site, as in a solid solution, would usually lower the conductivity, and greatly if their masses differ widely.", "The conductivity is a mean over directions, for the perfect lattice as it is at 0 K, whether or not that survives to this temperature.", "The force constants were fitted to the forces in 70 randomly displaced supercells, with Born charges found by perturbation theory in our DFT code with r²SCAN.", "The strongest bonds set the cubic forces' share, which says little of a loosely held atom.", "The carriers' medians are weighted by the heat that each mode carries, and that of the free path needn't be the product of the other two. These medians follow whichever modes still carry the heat, so more scattering can raise them.", "Branches are counted from the lowest at each wavevector.", "The phonons' mesh has 315 wavevectors, and a listed mode's share of the heat is that of all its equivalent wavevectors together. The modes nearest Γ also stand for the longer waves that the mesh misses, so their shares, and those of the lowest frequencies, depend on the mesh.", "Tunnelling between branches is in the conductivity, and is left out of the shares of the heat and of the medians.", "The 4f levels of Dy, which scatter phonons and hold heat in a real crystal, are left out.", "Wavevectors q are in the reciprocal axes of the conventional cell.", "Our tests of these vibrations against measurement had no crystal with a partly filled 4f shell in the core.", "The remaining notes are on the crystal's structure and ground state.", "Dy is calculated as trivalent, with its 4f electrons held in the core, so their moment and levels are left out. Its PAW file is pslibrary's, regenerated with an added f projector that was set by agreement with VASP.", "The gap in r²SCAN is usually too narrow, but the 4f levels that are left out, above all Pr's and Tb's, can really lie inside a wide gap, and make the real one narrower still."], "caution": "The crystal's structure or ground state is in some doubt; see the notes after the results.", "structure": {"cell": {"a": 5.319, "b": 7.371, "c": 5.171}, "sites": [["Dy", "4c", 0.0531, 0.25, 0.4874], ["Al", "4a", 0, 0, 0], ["O", "4c", 0.4786, 0.25, 0.5844], ["O", "8d", 0.207, 0.5446, 0.7069]], "relaxed_in": "r²SCAN", "starting_structure": "a calculated one from the Materials Project"}, "values": {"conductivity_W_per_m_K": 5.4, "conductivity_by_axis_W_per_m_K": {"a": 4.8, "b": 5.8, "c": 5.6}, "isotopically_pure_conductivity_W_per_m_K": 5.4, "conductivity_in_100_nm_grains_W_per_m_K": 4.1, "conductivity_by_axis_within_one_100_nm_grain_W_per_m_K": {"a": 3.7, "b": 4.4, "c": 4.1}, "frequency_below_which_heat_is_carried_in_100_nm_grains_cm-1": {"50%": 84, "90%": 484}, "percent_of_heat_by_the_lowest_three_branches_in_100_nm_grains": 64, "lattice_thermal_diffusivity_mm2_per_s": 1.4, "isochoric_heat_capacity_MJ_per_m3_K": 3.74, "heat_carriers": {"median_free_path_nm": 31, "median_speed_km_per_s": 3.2, "median_lifetime_ps": 9.1, "percent_of_heat_capacity_that_carries_half_the_heat": 0.49}, "frequency_below_which_heat_is_carried_cm-1": {"50%": 73, "90%": 412}, "percent_of_heat_by_frequency_cm-1": {"0 to 100": 74, "100 to 200": 7, "200 to 300": 3, "300 to 400": 5, "400 to 500": 4, "500 to 600": 4, "over 600": 2}, "percent_of_heat_by_branch": {"1": 20, "2": 30, "3": 24, "4": 1, "5": 1, "6": 1, "7 to 60": 22}, "modes_that_carry_the_most_heat": [{"branch": 3, "at": "q = (0, 0, 1/9)", "equivalent_wavevectors": 2, "frequency_cm-1": 50, "speed_km_per_s": 6.6, "lifetime_ps": 33, "percent_of_heat": 5.9}, {"branch": 2, "at": "q = (1/7, 0, 0)", "equivalent_wavevectors": 2, "frequency_cm-1": 41, "speed_km_per_s": 4.4, "lifetime_ps": 32, "percent_of_heat": 3.5}, {"branch": 3, "at": "q = (0, 1/5, 1/9)", "equivalent_wavevectors": 4, "frequency_cm-1": 79, "speed_km_per_s": 5.9, "lifetime_ps": 10, "percent_of_heat": 3.3}, {"branch": 2, "at": "q = (1/7, 0, 1/9)", "equivalent_wavevectors": 4, "frequency_cm-1": 50, "speed_km_per_s": 4.0, "lifetime_ps": 21, "percent_of_heat": 3.0}, {"branch": 2, "at": "q = (0, 1/5, 0)", "equivalent_wavevectors": 2, "frequency_cm-1": 41, "speed_km_per_s": 4.3, "lifetime_ps": 25, "percent_of_heat": 2.7}, {"branch": 3, "at": "q = (0, 1/5, 0)", "equivalent_wavevectors": 2, "frequency_cm-1": 60, "speed_km_per_s": 6.2, "lifetime_ps": 12, "percent_of_heat": 2.6}, {"branch": 3, "at": "q = (1/7, 1/5, 0)", "equivalent_wavevectors": 4, "frequency_cm-1": 84, "speed_km_per_s": 5.2, "lifetime_ps": 10, "percent_of_heat": 2.6}, {"branch": 2, "at": "q = (1/7, 1/5, 1/9)", "equivalent_wavevectors": 8, "frequency_cm-1": 55, "speed_km_per_s": 3.3, "lifetime_ps": 15, "percent_of_heat": 2.6}], "heat_capacity_weighted_anharmonic_linewidth_percent_of_frequency": 3.4, "cubic_forces_at_classical_thermal_displacements_percent_of_harmonic": 17, "four_phonon_percent_of_heat_carrying_phonons_scattering": 9, "tunnelling_percent_of_conductivity": 16}, "ground_state": {"method": "r²SCAN", "program": "our DFT code", "energy_above_hull_meV_per_atom": 0, "magnetic_order_without_4f_moments": "none"}, "notes_on_the_results": {"notes": ["The conductivity would be 9% higher without four-phonon scattering, and unchanged in the relaxation-time approximation.", "Our own correction for the longest sound waves, which phono3py's mesh samples poorly, gives 15% of the conductivity.", "The grains' walls are taken to scatter every phonon. The conductivity in grains includes 0.87 W/(m K) of tunnelling, which was calculated again with the walls' scattering added to the modes' widths. The values by axis within one grain include tunnelling.", "Tunnelling isn't calculated again for the mean values without four-phonon scattering and with one isotope of each element, but is held at 0.87 W/(m K).", "By the fitted force constants, the lowest optical mode at Γ is 101 cm⁻¹, moving the atoms mostly along b, with 95% of its kinetic energy on Dy; and the lowest mode of the waves that double the cell, at q = (1/2, 0, 1/2), is 79 cm⁻¹, with 90% of its kinetic energy on Dy. A mode can be low because its atoms are heavy, so these shares needn't show which atom is held most loosely.", "A separate calculation of its harmonic spectrum, by frozen waves, found no imaginary mode at its own wavevectors.", "The remaining notes are on the crystal's structure and ground state.", "Learned potentials relaxed some other structures of this formula and put them higher, and DFT didn't calculate them, so one may still be lower."]}, "run_times": {"this_property": ["Drawing of randomly displaced supercells: 2 s on 4 vCPUs (AMD EPYC).", "Our DFT code, r²SCAN single point, 70 runs: from 7 s (80 atoms, 4 k-points) to 21 s (100 atoms, 2×2×2 k-mesh) on 16 vCPUs (AMD EPYC), summing to 14 min.", "Our DFT code, r²SCAN single point, 4 runs (60 atoms, 6 k-points): 18 to 21 s each on 4 vCPUs (AMD EPYC), summing to 78 s.", "Our DFT code, r²SCAN DFPT permittivity and Born charges with their ground state (20 atoms, 54 k-points, 96-point k-mesh for the field's response in a reduced basis): 84 s on 16 vCPUs (AMD EPYC).", "phono3py and FourPhonon, phonon Boltzmann transport with three-phonon scattering and randomly sampled four-phonon processes, after a fit of force constants to given forces (20 atoms, 315 three-phonon q-points): 5.9 min on 16 vCPUs (AMD EPYC).", "Together these used 5.9 vCPU-hours."]}}